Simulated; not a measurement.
{"formula": "Sc2VRh5B2", "space_group": "P4/mbm", "property": "magnetic ground state among collinear orders", "method": {"name": "r²SCAN", "program": "dft", "known_error": "On metals of V to Ni other than oxides and halides in our tests, it told rightly whether a magnet has a net moment or is an antiferromagnet in 82 of 96, made strong magnets' net moments 14% too large on average, and gave moments to 13 of 22 that have no magnetic order. Its competing phases and elements may have used one too. Put on one zero, their energies agreed within 0.13 meV per atom in nine of ten, but about one magnetic run in fifty ended in another state."}, "notes": ["The moments are spins alone, and a site's is that within a sphere whose radius is about 0.4 of its atom's shortest bond.", "r²SCAN can give a metal moments that are too large, or that the real one lacks, and can choose the wrong order."], "caution": "Some of these results are doubtful; see the notes after them.", "values": {"magnetic_order": "antiferromagnetic", "kind_of_order_is_decided_in_this_method": true, "net_moment_μB_per_formula_unit": 0.0, "site_moments_μB": {"V": [1.28, -1.28]}, "list_of_orders": [{"order": "spins opposed in none of the V–V pairs at 3.05 Å and half at 6.59 Å", "energy_meV_per_magnetic_atom": -3.5}, {"order": "spins opposed in none of the V–V pairs at 3.05 Å and all at 6.59 Å", "energy_meV_per_magnetic_atom": -1.6}, {"order": "parallel spins", "energy_meV_per_magnetic_atom": 0}, {"order": "the ground state's order (spins opposed in half of the V–V pairs at 3.05 Å and none at 6.59 Å)", "energy_meV_per_magnetic_atom": 14.4}, {"order": "spins opposed in all of the V–V pairs at 3.05 Å and none at 6.59 Å", "energy_meV_per_magnetic_atom": 104}]}, "structure": {"cell": {"a": 9.313, "c": 3.055}, "sites": [["Sc", "4g", 0.1753, 0.6753, 0], ["V", "2a", 0, 0, 0], ["Rh", "2c", 0, 0.5, 0.5], ["Rh", "8j", 0.0712, 0.2185, 0.5], ["B", "4g", 0.377, 0.877, 0]], "relaxed_in": "r²SCAN", "starting_structure": "a calculated one from the Materials Cloud three-dimensional crystals database, as copied in the data set Massive Atomic Diversity"}, "ground_state": {"method": "r²SCAN", "program": "dft", "energy_above_hull_meV_per_atom": 39}, "notes_on_the_results": {"notes": ["By their coarse meshes of k-points, the list's energies can be several meV off.", "Spins are opposed in half of the V–V pairs at 3.05 Å. The spins form (001) layers 3.1 Å apart, two up and two down.", "This is the lowest state found from eight collinear starts. The list's distances and energies, per V, are from rougher runs with fewer k-points, on the structure relaxed from parallel spins. With the two compared states relaxed and with the full k-points, this state lies 7.7 meV per V below parallel spins. The order that is lowest in the list ends 5.4 meV per V above this one. The list leaves out further states, from +158 up.", "By our own fit to the orders' energies, the couplings compete. So a non-collinear order, which this search leaves out, may be lower.", "In its magnetic order, a distortion shifts atoms by up to 0.07 Å, which is averaged out in the structure that is given."]}}